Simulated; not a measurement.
{"formula": "Ti6Ni16Ge7", "space_group": "Fm-3m", "property": "electron–phonon coupling and superconductivity", "method": {"name": "An attempt at harmonic phonons and their coupling to the electrons by linear response in r²SCAN, without spin–orbit coupling, and then at the isotropic Eliashberg equations, with an assumed μ* of 0.13, the conventional value (arXiv:cond-mat/9604124), which we take at the phonons' root mean square energy", "program": "dft"}, "notes": ["The DFT code relaxed the crystal again in r²SCAN, where its volume is the same. Linear response gave its harmonic phonons and their coupling to the electrons, on a mesh that stands for a supercell 11 Å wide. The electrons' smearing of 0.4 eV, with which the phonons were calculated, can hide a weak charge-density wave. For the sums over the Fermi surface, the phonons and their coupling were interpolated onto a much denser mesh."], "caution": "Some of these results are doubtful; see the notes after them.", "structure": {"cell": {"a": 11.29}, "sites": [["Ti", "24e", 0.2987, 0, 0], ["Ni", "32f", 0.1182, 0.1182, 0.1182], ["Ni", "32f", 0.3344, 0.3344, 0.3344], ["Ge", "4a", 0, 0, 0], ["Ge", "24d", 0, 0.25, 0.25]], "relaxed_in": "r²SCAN", "starting_structure": "a calculated one from the Materials Project"}, "values": {"electron_phonon_coupling_lambda": null, "superconducting_temperature_K": null}, "ground_state": {"method": "r²SCAN", "program": "dft", "energy_above_hull_meV_per_atom": 30, "magnetic_order": "none"}, "notes_on_the_results": {"notes": ["No value is given. Its Fermi surface has features that are too fine for the mesh. There were 2 runs, in which the phonons' mesh, the k-points and the Fermi surface's mesh stood for supercells of the following widths. At 11, 34 and 90 Å, the Fermi surface wasn't well resolved, and λ was 0.31. At 11, 34 and 135 Å, the same happened. No larger mesh was tried, by our limits on a calculation's memory and time.", "The run's numbers follow all the same. They may be far off.", "Coupling: λ = 0.31, with 0.57 states per eV per atom at r²SCAN's Fermi level. The phonons that couple have a logarithmic mean of 20.4 meV and a root mean square of 22.5 meV, so λ⟨ω²⟩ = 158 meV². That product goes inversely as the mass of the atoms that move, so it weighs light atoms most, and compares the strength of scattering only between crystals of like masses. The highest phonon is 43.6 meV.", "Phonons under 20.7 meV give half of λ. By wavevector, the 48% of the zone that couples most strongly gives half. The three lowest of the 87 branches give 5%. By the atoms that move, Ti gives 0.08, Ni gives 0.17 and Ge gives 0.07.", "Transition: the isotropic Eliashberg equations give none down to 0.1 K with an assumed repulsion of μ* = 0.13, and 0.16 K with 0.10.", "The coupling makes the electrons 1 + λ = 1.31 times as heavy, and with that their heat capacity over the temperature is γ = 51.17 mJ/(mol K²) per formula unit. The bands alone give a plasma energy of E = 2.0 eV and a Fermi speed of v = 0.18 × 10⁶ m/s, in the mean over directions. With no isotropic transition, no gap, penetration depth or coherence length is given.", "With an eighth of the points on the mesh for the Fermi surface, λ comes out within 1%. The density of states on the mesh for the Fermi surface is 10% above the converged one, so λ is probably about as much too high. The figure that is given for the states at the Fermi level is the converged one, and not the mesh's. These numbers are from the run at 11, 34 and 135 Å. At q = (0.5, 0.5, 0.5) in the reciprocal axes of the cell that is given, where a distortion would double the primitive cell, the phonons are merely interpolated, so an instability there could be missed."], "on_the_method": {"known_error": "In our tests on 39 superconductors it gave 0.3 to 5.5 times the measured transition temperature, and typically 1.3 times, on 20 its λ was typically 1.5 times the value inferred from experiment, and a few metals that hardly superconduct, or don't, got transitions of up to 12 K. Those runs had passed the checks that this one failed."}}, "run_times": {"this_property": ["r²SCAN single point (29 atoms, 3×3×3 k-mesh): 10 s on 4 vCPUs (AMD EPYC).", "r²SCAN single point (29 atoms, 7×7×7 k-mesh): 18 s on 16 vCPUs (AMD EPYC).", "r²SCAN relaxation (29 atoms, 5×5×5 k-mesh, 3 steps): 13 s on 16 vCPUs (AMD EPYC).", "r²SCAN DFPT electron–phonon coupling with its ground state, Boltzmann resistivity and Eliashberg equations, 2 runs (29 atoms, 108 k-points, 4-point q-mesh): 91 min (2,048-point fine k- and q-mesh) and 2.6 h (6,912-point fine k- and q-mesh) on 60 vCPUs.", "Together these used 250 vCPU-hours."]}}